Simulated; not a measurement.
{"formula": "Ba3GeS5", "space_group": "Pnma", "property": "relaxed structure and ground state", "method": {"name": "LDA", "program": "dft", "in_general": "The crystal is relaxed with density functional theory in a plane-wave PAW code, using LDA, the local density approximation, with spin. DFT starts from a learned potential's guess (PET-MAD or PET-OMat) where that lies near the starting structure, and from the starting structure too where the guess goes far. A few collinear magnetic orders are tried wherever a moment survives, and the relaxation keeps the starting symmetry unless such an order lowers it. All this is at 0 K, for perfectly ordered crystals, without zero-point energy, spin–orbit coupling, a Hubbard U or long-range dispersion forces.", "caveats": ["Its PAW files were made for PBE, and in tests two programs' LDA formation energies typically differed by 0.01 eV per atom, and by 0.02 in oxides."]}, "structure": {"cell": {"a": 11.71, "b": 9.419, "c": 8.399}, "sites": [["Ba", "4c", 0.0197, 0.25, 0.1112], ["Ba", "8d", 0.1815, 0.017, 0.5755], ["Ge", "4c", 0.4001, 0.25, 0.8061], ["S", "4c", 0.2141, 0.25, 0.8477], ["S", "4c", 0.2638, 0.25, 0.3171], ["S", "4c", 0.5016, 0.25, 0.0238], ["S", "8d", 0.0549, 0.5566, 0.1796]], "relaxed_in": "LDA", "starting_structure": "a measured one from the Crystallography Open Database", "before_relaxation": {"space_group": "Pnma", "cell": {"a": 12.053, "b": 9.55, "c": 8.598}, "sites": [["Ba", "4c", 0.0215, 0.25, 0.1114], ["Ba", "8d", 0.1808, 0.0182, 0.5771], ["Ge", "4c", 0.4008, 0.25, 0.805], ["S", "4c", 0.2196, 0.25, 0.851], ["S", "4c", 0.2664, 0.25, 0.3186], ["S", "4c", 0.4972, 0.25, 0.0214], ["S", "8d", 0.0571, 0.5592, 0.1806]]}}, "values": {"volume_Å3_per_atom": 25.73, "density_g_per_cm3": 4.62, "formation_energy_eV_per_atom": -1.702, "band_gap_eV": 1.99, "least_direct_gap_eV": 2.06, "magnetic_order": "none"}, "measured": ["Measured at an unlisted temperature: a = 12.053 Å, b = 9.550 Å and c = 8.598 Å (Pan et al., Journal of Solid State Chemistry, 2014; COD 1562237). The relaxed volume is 6.4% smaller. In the measured cell, the relaxed fractional coordinates put every atom within 0.08 Å of its measured place."], "notes_on_the_results": {"notes": ["Relaxed Ba₃GeS₅: space group Pnma, 36 atoms in the primitive cell, 25.73 Å³ per atom, 4.62 g/cm³", "Neighbours: Ba1 has 8 S at 2.97 to 3.34 Å [BaS₈ triangular dodecahedron]. Ba2 has 9 S at 3.15 to 3.71 Å and 1 Ge at 3.52 Å. Ge has 4 S (2 at 2.17, 1 at 2.18 and 1 at 2.21 Å) [GeS₄ tetrahedron, angles 106 to 114°]. S1, S3 and S4 have 1 Ge at 2.17 to 2.21 Å and 5 Ba at 2.97 to 3.71 Å. S2 has 6 Ba at 3.06 to 3.34 Å.", "Formation energy: −1.702 eV per atom, from bcc Ba (space group Im-3m), Ge (space group Fd-3m) and orthorhombic S₈ (space group Fddd).", "Magnetism: no moments survive from a start with parallel spins.", "Band gap (LDA): 1.99 eV, indirect, from Γ to a point near k = (0, 0, 0.42). The least direct gap is 2.06 eV, at Γ. Here k is in the reciprocal axes of the conventional cell."]}, "run_times": {"this_calculation": ["The learned potential PET-MAD, first guess at the structure, which DFT may not use (36 atoms): 13 s on 4 vCPUs (AMD EPYC).", "LDA single point (36 atoms, 12 k-points, spin-polarised): 36 s on 4 vCPUs (AMD EPYC).", "LDA single point (36 atoms, 54 k-points): 10 s on 16 vCPUs (AMD EPYC).", "LDA relaxation (36 atoms, 12 k-points, 7 steps): 14 s on 16 vCPUs (AMD EPYC).", "LDA single point with band energies (36 atoms, 12 k-points, bands at 48 k-points): 35 s on 16 vCPUs (AMD EPYC).", "LDA single point with band energies, 2 runs (36 atoms, 12 k-points): 23 s (bands at 7 k-points) and 25 s (bands at 8 k-points) on 4 vCPUs (AMD EPYC).", "Together these used 22 vCPU-minutes."]}}